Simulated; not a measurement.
{"fragment": "RhF3", "formula": "RhF3", "covered_by": "C*, 8 in the cell, or 7.9 a nm²", "face": "RhAl(110)", "about": "Part of a network of reactions for the thermal atomic layer deposition of RhAl on itself. The slab was cut from the crystal at rev-vdW-DF2's lattice (a = 2.990 Å), and is 6.4 Å thick, with its lowest 50% of atoms held and Al and Rh outermost. In rev-vdW-DF2 it had the lowest surface energy of 8 endings of 5 low-index faces that aren't polar, each in its smallest cell, at chemical potentials midway between those of the film's equilibria with its two neighbouring solids. In rev-vdW-DF2's tests of this slab with Cl, CO and an adatom, a finer k-mesh than the energies' moved an energy of adsorption by up to 0.04 eV (2.3%), a wider cell (where the site was the same) by 0.009 eV (0.5%), and more held layers by 0.06 eV (3.7%), where the percentages are of those energies' mean size.", "method": "Plane-wave PAW DFT in our DFT code. rev-vdW-DF2 made the structures and vibrations, from starts that learned potentials proposed, and r²SCAN+rVV10, optB88-vdW and RPBE are single points on those structures. optB88-vdW is close kin to rev-vdW-DF2, so their agreement shows little. RPBE has no dispersion, so it binds large fragments too weakly, to the slab and to each other. A star marks what is adsorbed. Energies are electronic, with no zero-point energy unless they say so. PET-MAD ran with D3 dispersion. The slab is Al32Rh32, with its lowest 32 atoms held, in a cell of 1.01 nm² by 22.5 Å, with a dipole correction. Its k-mesh is 2×2 shifted for structures and 3×3 for energies, which are extrapolated from a Gaussian smearing of 0.2 eV. Each energy had a search for lower electronic states. rev-vdW-DF2's also tested for a magnet, and the other methods have spin only where it found one. In a bond or a structure the slab's atoms are marked (s) and the layer's (l), and z is from the slab's highest atom under the layer alone. Atoms count as bonded within 1.22 times the sum of their covalent radii plus 0.1 Å, and hollows of different stacking aren't told apart. Wavenumbers are with the slab held still, so by the reduced mass the stretch of a bond to one of its atoms is too low, by up to about half where that atom is much the lighter. The layer is held still too, so the stretch of a heavy atom's bond to one of its light atoms can be several times too low. The layer's copies are spectators, and whatever the equation names is added to them. Every structure has that same count, which stay whole on the slab but are arranged anew, and its energy is taken against the layer alone, as its own search arranged it, which needn't be the lowest way. What is added can squeeze the spectators into the rest of a small cell, which can cost more than on a wide face at this coverage. Only a metal atom that is added, bare or in a complex, may bond to spectators, and not if one of its ligands is their like. Any other bond to one counts as another species, and so as another step. Whether such a layer would form, or last at a process's temperature, isn't tested here.", "the_layer_alone_in_rev-vdW-DF2": {"copies_by_their_bonds": {"C to 2 Al and 2 Rh": 6, "C to 1 Al and 2 Rh": 1, "C to 2 Al and 3 Rh": 1}, "it_rebuilds_the_face": "It moves atoms of the slab by up to about 1.5 Å."}, "known_errors": ["Against 9 binding energies of H, O and small molecules on Ru, Rh and Ir, derived from measurements, the mean absolute error was 0.33 eV (29% of the mean size) in rev-vdW-DF2, 0.49 (43%) in r²SCAN+rVV10, 0.33 (29%) in optB88-vdW and 0.29 (25%) in RPBE. In rev-vdW-DF2, all of them were too strong. RPBE's error is mostly that of NH₃ and two alkanes, which it binds too weakly or not at all. In rev-vdW-DF2, 7 differences between them of over 0.2 eV (0.61 on average) were 25% off, and 100% had the right sign. So rev-vdW-DF2 missed our pass mark (0.2 eV and 25%, with differences under 50% off and 85% right in sign). Trends between faces are barely tested. No measured case had a halogen, a precursor or a large ligand, or was on Mo or a compound.", "In all 26 whole reactions that were checked against tabulated enthalpies (of metal halides, carbonyls and RuO₄), all four methods put the way from the gaseous precursor to the film too far uphill, by a mean 1.6 to 1.9 eV a molecule (47% to 57% of the mean size). Their spread doesn't show this error, and how it's shared among the steps is unknown.", "That check is of clean faces. Among spectators only two values were checked, water's binding among O on Ru and CO's barrier to burning among O on Rh (with 0.44 of a layer, against the measured 0.5), and the mean absolute error was 0.18 eV (20% of the mean size) in rev-vdW-DF2, 0.33 (37%) in r²SCAN+rVV10, 0.18 (21%) in optB88-vdW and 0.27 (30%) in RPBE. These are too few for a pass.", "A lower arrangement may exist. A fragment that is no step's reactant has seldom had such a start.", "Of 161 random states and tops on covered faces, a search twice as long from another seed found one lower by over 0.1 eV for 29 (18%), by 1.12 eV at most, and only a higher one for 25. It found one for 1 of the 2 that had none.", "In 14 random cases with no spin in the narrower cells, VASP's r²SCAN+rVV10 gave the saddles' heights over their two ends within 0.008 eV of this program's on average (1.0% of their mean size), and 0.04 eV at worst."], "search": "The learned potential PET-MAD relaxed 128 starts, and then 64 changes to the lowest. Some were set aside, as two spectators came within bonding distance (57 starts); it broke up (22 starts); one of the slab's atoms left its site (16 starts); it bonded to a spectator (2 starts). Another learned potential relaxed the lowest again. DFT relaxed 2 of the proposed structures.", "reaction": "RhF3(g) → RhF3*", "its_energy_eV": {"covered": {"rev-vdW-DF2": -8.52, "r²SCAN+rVV10": -9.05, "optB88-vdW": -8.75, "RPBE": -7.52, "range": "1.53 eV, 18% of their mean size (0.53 eV without RPBE)", "signs": "agree"}}, "in_rev-vdW-DF2": {"bonded": "Rh to 2 Al and 1 Rh; F to 1 Al (×3); Rh to a spectator's C", "bonds_to_the_slab_Å": {"Rh1–Al(s)": [2.57, 2.82], "Rh1–Rh(s)": [2.7], "F2–Al(s)": [1.73], "F3–Al(s)": [1.71], "F4–Al(s)": [1.72]}, "own_bonds_Å": {"Rh1–F2": 2.34, "Rh1–F4": 2.34}, "bader_charge_e": -2.18, "bader_charges_e": {"Rh1": 0.33, "F2": -0.82, "F3": -0.84, "F4": -0.84}, "work_function_eV": {"the_layer_alone": 5.04, "with_it": 5.63}, "moment_of_the_cell_μB": 0.76, "to_the_nearest_spectators_Å": ["Rh1–C(l) 1.89", "F2–C(l) 3.10", "F3–C(l) 3.22"], "structure_Å": "Rh1 0.00 0.00 1.18; F2 2.33 -0.05 1.37; F3 -0.46 2.21 2.12; F4 -2.33 -0.06 1.33; Al(s) 0.13 2.48 0.53; Al(s) 2.36 -0.36 -0.33; Rh(s) 0.00 0.40 -1.49; Al(s) -2.96 -0.36 -0.25; C(l) 0.34 -1.21 -0.23; C(l) 3.39 1.04 -1.33; C(l) 1.71 3.62 0.20"}, "notes": ["So that value says nothing of the layer's effect, and isn't given."], "doubts": ["Some of these results are doubtful; see the notes after them."], "notes_on_the_results": {"doubts": ["RhF3*, with the layer, moves an atom of the slab by about 2.05 Å, so it doesn't simply lie on the face as that was cut.", "In rev-vdW-DF2 1 of 2 starts of RhF3* didn't stay as they were. The lowest of those became RhF2* + F*, 0.76 eV below the given state, which may be short-lived.", "The layer itself may not last. In rev-vdW-DF2 a structure of it in which one of the slab's atoms left its site lay 0.53 eV lower, and was set aside."]}, "run_times": ["a search for a fragment's layers with the learned potential PET-MAD (80 atoms): 2,221 s on 16 vCPUs (AMD EPYC).", "anneals by molecular dynamics, and relaxations with a learned potential, and not DFT (72 atoms): 85 s on one shared H100.", "relaxations with a learned potential, and not DFT, 2 runs (72 to 76 atoms): 1 to 2 s each on one shared H100.", "rev-vdW-DF2 relaxation of a slab in our DFT code, 7 runs (72 to 76 atoms): 49 to 515 s each on 16 vCPUs (AMD EPYC, Intel Xeon).", "rev-vdW-DF2 single point on a slab in our DFT code, with a search for lower electronic states, 5 runs (72 to 76 atoms): 23 to 267 s each on 16 vCPUs (AMD EPYC, Intel Xeon).", "a search for a fragment's poses with the learned potential PET-MAD (68 atoms): 336 s on 16 vCPUs (AMD EPYC).", "a search for a fragment's poses among spectators with the learned potential PET-MAD (76 atoms): 836 s on 16 vCPUs (AMD EPYC).", "r²SCAN+rVV10 single point on a slab in our DFT code, with a search for lower electronic states, 3 runs (72 to 76 atoms): 78 to 283 s each on 16 vCPUs (AMD EPYC, Intel Xeon).", "optB88-vdW single point on a slab in our DFT code, with a search for lower electronic states, 3 runs (72 to 76 atoms): 31 to 658 s each on 16 vCPUs (AMD EPYC, Intel Xeon).", "RPBE single point on a slab in our DFT code, with a search for lower electronic states, 3 runs (72 to 76 atoms): 33 to 113 s each on 16 vCPUs (AMD EPYC, Intel Xeon).", "rev-vdW-DF2 force constants of an adsorbate by finite differences in our DFT code (76 atoms): 355 s on 16 vCPUs (AMD EPYC)."]}